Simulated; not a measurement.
{"formula": "CaGeO3", "space_group": "Pnma", "property": "the elastic constants, and the bulk, shear and Young's moduli, in a hybrid", "method": {"name": "small strains in a hybrid, starting from the crystal as relaxed in PBE0", "program": "dft", "run_in": "PBE0", "as_run": ["The DFT code strained the relaxed crystal in PBE0. Its stresses are corrected for a coarse k-mesh by runs of r²SCAN."], "in_general": "The crystal is strained slightly along each independent direction, in the hybrid that relaxed it and its own magnetic order. Each cell's atoms are relaxed on a coarse k-mesh, and r²SCAN's change of stress on a fine one corrects for that, except in a magnetic or correlated insulator, or where a strain nearly closes r²SCAN's gap. The moduli are Hill's means at 0 K. The DFT code relaxes the crystal and each strained cell's atoms, and gives the stresses. Our own scripts combine them and fit the constants."}, "notes": ["The DFT code strained the relaxed crystal in PBE0. Its stresses are corrected for a coarse k-mesh by runs of r²SCAN."], "structure": {"cell": {"a": 5.281, "b": 7.44, "c": 5.255}, "sites": [["Ca", "4c", 0.0343, 0.25, 0.4932], ["Ge", "4a", 0, 0, 0], ["O", "4c", 0.4879, 0.25, 0.5667], ["O", "8d", 0.215, 0.5347, 0.7141]], "relaxed_in": "PBE0", "starting_structure": "a calculated one from the Materials Project"}, "values": {"bulk_modulus_in_GPa": 202, "shear_modulus_in_GPa": 117, "Young's_modulus_in_GPa": 295}, "notes_on_the_results": {"notes": ["Elastic constants in GPa (atoms relaxed under strains of about 1%, x along a and y in the plane of a and b): C₁₁ = 346, C₁₂ = 131, C₁₃ = 114, C₂₂ = 335, C₂₃ = 146, C₃₃ = 353, C₄₄ = 135, C₅₅ = 95.8, C₆₆ = 151.", "A polycrystal, by Hill's mean: bulk modulus 202 GPa, shear modulus 117 GPa, Young's modulus 295 GPa, Poisson's ratio 0.26.", "Held at PBE0's lattice and not its own, and with its atoms relaxed, r²SCAN gives a bulk modulus of 202 GPa and a shear modulus of 117 GPa."]}, "run_times": {"this_calculation": ["r²SCAN relaxation in a fixed cell for the elastic constants, 7 runs (20 atoms, 96 k-points): from 9 s (4 steps) to 20 s (5 steps) on 16 vCPUs, summing to 94 s.", "PBE0 relaxation in a fixed cell for the elastic constants, 6 runs (20 atoms, 24 k-points): from 19 s to 47 s (both of those: 3 steps) on 16 vCPUs, summing to 3.0 min.", "r²SCAN single point for the elastic constants, 12 runs (20 atoms): from 5 s (24 k-points) to 12 s (96 k-points) on 4 vCPUs (AMD EPYC), summing to 97 s.", "Together these used 80 vCPU-minutes."]}}